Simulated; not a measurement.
{"formula": "TlNpO(PO4)", "space_group": "C2/c", "property": "Mössbauer parameters", "of": {"nucleus": "237Np"}, "method": {"name": "r²SCAN", "program": "dft", "known_error": "In our tests its isomer shifts missed 6 measured ones by 6 mm/s on average, of a range of 92."}, "notes": ["The parameters are for atoms at rest. They are calculated with harder PAW data than usual. Velocities are for the γ ray of 59.54 keV. They are calculated without the U, on the structure and in the magnetic order that r²SCAN+U gave. The coupling is eQVzz, for the ground level's tabulated quadrupole moment Q of +3886 mb (Stone, IAEA, INDC(NDS)-0833, 2021).", "The isomer shift is against NpAl₂, from the density at the nucleus by a straight line that is fitted to the measured shifts of 6 sites. So few sites, of which only one is in a metal, make the known error itself unsure. The one of Np(VI) was missed by 16 mm/s when it was left out of the fit. We haven't compared this nucleus's calculated couplings with measured ones.", "Spin–orbit coupling is left out, which can move the gradients at and beside Tl and Np. In our tests it moved some heavy elements' by next to nothing, and Bi's in Bi₂Se₃ by over half.", "The gradients are those of the magnetic state, whose order, uneven filling of the orbitals or slight distortion can give a site a gradient or an asymmetry that the structure's symmetry forbids.", "The remaining notes are on the crystal's structure and ground state.", "The ground state's moments on neptunium are the spins alone, without the orbital moments that spin–orbit coupling brings. The real moments on neptunium, and their order, may be quite different, or they may vanish.", "With spin–orbit coupling a gap in r²SCAN+U is usually too narrow, so it needn't be nearer the real one than the gap without.", "r²SCAN+U can choose the wrong magnetic order, or give one to a crystal that really has none."], "caution": "The crystal's structure or ground state is in some doubt; see the notes after the results.", "structure": {"cell": {"a": 7.329, "b": 9.809, "c": 7.943, "beta": 116.52}, "sites": [["Tl", "4e", 0, 0.334, 0.25], ["Np", "4a", 0, 0, 0], ["P", "4e", 0, 0.6897, 0.25], ["O", "4e", 0, 0.0711, 0.25], ["O", "8f", 0.0774, 0.218, 0.636], ["O", "8f", 0.1752, 0.402, 0.885]], "relaxed_in": "r²SCAN+U (U = 1 eV on Np)", "starting_structure": "a calculated one from the Alexandria database"}, "values": {"sites": {"Np": {"isomer_shift_mm_per_s": -4, "quadrupole_coupling_mm_per_s": null}}}, "ground_state": {"method": "r²SCAN+U", "program": "dft", "energy_above_hull_meV_per_atom": 49, "magnetic_order": "ferromagnetic", "kind_of_order_is_decided_in_this_method": false}, "notes_on_the_results": {"notes": ["At Np the calculation gives a quadrupole coupling eQVzz of +97.82 mm/s, from Vzz = +50.0 at 76° to its shortest bond (to O) and η = 0.38, with Vzz in 10²¹ V/m².", "No quadrupole coupling is given as a value, since the f shell may be partly filled, and this calculation can't be relied on for which of its orbitals are filled.", "No hyperfine field is given, since at Np it usually comes mostly from the 5f electrons' orbital moment, which needs spin–orbit coupling.", "The remaining notes are on the crystal's structure and ground state.", "The magnetic order is undecided, since the lowest states are too close to rank with confidence.", "The electrons with a U may settle in several states, and this is the lowest that a search found in this cell."]}, "run_times": {"this_property": ["r²SCAN single point (16 atoms, 45 k-points, spin-polarised): 62 s on 4 vCPUs (Intel Xeon).", "r²SCAN single point (16 atoms, 180 k-points, spin-polarised): 56 s on 16 vCPUs (Intel Xeon).", "r²SCAN single point with electric field gradients (16 atoms, 180 k-points, spin-polarised, 800 eV cutoff): 3.8 min on 16 vCPUs (Intel Xeon).", "Together these used 79 vCPU-minutes."]}}